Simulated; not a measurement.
{"formula": "TaRu2Zn", "space_group": "Fm-3m", "property": "optical response and colour of a metal", "method": {"name": "r²SCAN", "program": "dft", "known_error": "In our tests on 21 metals, its reflectance near 633 nm missed the measured one by 4 percentage points in the median, but by 19 to 28 in copper, TiN and AuAl₂, and in an earlier test by 38 in VN."}, "notes": ["The spectrum is that of independent particles, without local fields or spin–orbit coupling. The free electrons' damping isn't calculated, but taken as 0.1 eV. The transitions between bands are smeared by 0.1 eV, and their lifetimes, which would smooth peaks and dips, are left out.", "A reflectance is a flat surface's at normal incidence, and the colour is that of its mirror reflection in daylight. They and ε are means over polarisations. The film is free-standing and has that mean ε, and the sunlight is AM1.5G. The sphere is far smaller than the wavelength, and a value for a range is a mean over photon energy. The dip is the lowest clear local minimum from 390 to 750 nm, and its place is only rough.", "The lowest plasmon is taken as the first energy at which ε₁ rises through zero with an ε₂ under 2, or under 5 if that zero is sharp. The strongest peak of energy loss can lie far higher. Over 8 eV ε₁ often grazes zero, so the plasmon can be many eV wide, and another zero could have counted. Its energy hasn't been tested against measurement."], "structure": {"cell": {"a": 6.142}, "sites": [["Ta", "4a", 0, 0, 0], ["Ru", "8c", 0.25, 0.25, 0.25], ["Zn", "4b", 0.5, 0.5, 0.5]], "relaxed_in": "r²SCAN", "starting_structure": "a calculated one from the Open Quantum Materials Database"}, "values": {"unscreened_plasma_energy_of_free_electrons_eV": 4.85, "lowest_plasmon_eV": 15.74, "interband_onset_eV": null, "reflectance_percent": {"450 nm": 48, "550 nm": 52, "633 nm": 50, "650 nm": 50}, "permittivity_at_633_nm": {"ε1": 17, "ε2": 22}, "dip_in_reflectance": {"wavelength_nm": 470, "reflectance_percent": 45}, "interband_ε2": {"0.5 eV": 76, "0.75 eV": 7.5, "1 eV": 5.5, "1.25 eV": 7.9, "1.5 eV": 13, "2 eV": 22, "3 eV": 28, "5 eV": 11}, "colour_CIELAB": {"L*": 77, "a*": -1, "b*": 3, "C*": 3}, "sunlight_absorbed_by_an_opaque_piece_percent": 47, "daylight_through_a_10_nm_film_percent": 18, "absorption_of_a_small_sphere_in_water_um2_per_um3": {"400 to 700 nm": 7.0, "700 to 1350 nm": 6.4}, "mean_interband_ε2_from_800_to_2500_nm": 14}, "ground_state": {"method": "r²SCAN", "program": "dft", "energy_above_hull_meV_per_atom": 8, "magnetic_order": "none"}, "notes_on_the_results": {"notes": ["The mean ε₁ first rises through zero at 1.12 eV, but with an ε₂ of 7.9 that is too damped to count as a plasmon. The lowest zero that is sharp, or has little loss, is the plasmon at 15.74 eV.", "Up to 8 eV, the mean ε₂ of the transitions between bands has local peaks of 24 at 2.2 eV and 40 at 3.4 eV. It is already over 1 at 0.3 eV, the lowest energy that is looked at, so no onset is given. A clear window, in which it stays under 1 just above the plasmon, is looked for only where the plasmon lies under 5 eV.", "Between 0.5 and 5 eV, a small sphere of it in water absorbs with its most prominent peak at 1.07 eV, where its cross-section for each volume is 14 μm² per μm³ and ε is −3.2 + 8.0i. By 5 eV that cross-section has risen further, to 47. The sphere's plasmon needs ε₁ near −3.5 and a small ε₂.", "The remaining notes are on the crystal's structure and ground state.", "The crystal lies 8 meV per atom above another structure of this formula, one from OQMD in space group P4/mmm."]}, "run_times": {"this_property": ["r²SCAN single point with independent-particle optics (4 atoms, 1,024 k-points, 63 bands, k·p interpolation between the k-points): 24 s on 4 vCPUs (Intel Xeon)."]}}